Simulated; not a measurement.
{"formula": "Ca2PdPt3", "space_group": "R-3m", "property": "relaxed structure and formation energy", "method": {"name": "r²SCAN", "program": "our DFT code", "known_error": "On alloys and other crystals with few anions or none in our tests, it missed measured formation enthalpies by 0.05 eV per atom and volumes by 1.5% on average. Its competing phases and elements may have used any of our builds. Put on one zero, their energies agreed within 0.13 meV per atom in nine of ten, but about one magnetic run in fifty ended in another state."}, "notes": ["A learned potential took the relaxation's first steps, and DFT finished it. No distortion of lower symmetry was looked for, except any that an order of spins or orbitals brings, so the crystal may be unstable against one.", "The values with spin–orbit coupling rest on a further run, with no atom moved. All the others leave it out. In our tests on six compounds, our DFT code and VASP differed by 0.01 eV per atom on average in the coupling's effect on the formation energy.", "The hull is built from a list of measured and predicted phases of these elements, in the same method. Most of those were relaxed by a learned potential and then loosely by DFT, which in a few left the potential's cell as it was.", "In our tests the cohesive energies of 22 transition metals missed by 0.4 eV per atom on average, and a compound carries its elements' errors in proportion.", "The states at the Fermi level are averaged over about 0.1 eV.", "The formation energy is relative to fcc Ca, fcc Pd (ferromagnetic in r²SCAN, unlike the real metal; the moments lower that metal by about 10 meV per Pd atom) and fcc Pt.", "Our list of phases has no other structure of this formula, so none was compared."], "structure": {"cell": {"a": 5.411, "c": 13.259}, "sites": [["Ca", "6c", 0, 0, 0.3757], ["Pd", "3a", 0, 0, 0], ["Pt", "9d", 0.5, 0, 0.5]], "relaxed_in": "r²SCAN", "before_relaxation": {"source": "a guess, made by putting other elements into another crystal's structure, and relaxing or resizing it with learned potentials", "space_group": "R-3m", "cell": {"a": 5.441, "c": 13.214}, "sites": [["Ca", "6c", 0, 0, 0.3757], ["Pd", "3a", 0, 0, 0], ["Pt", "9d", 0.5, 0, 0.5]]}}, "values": {"formation_energy_eV_per_atom": -0.953, "energy_above_hull_meV_per_atom": 0, "cohesive_energy_eV_per_atom": 5.17, "band_gap_eV": 0.0, "states_at_fermi_level_per_eV_per_atom": 0.65, "unenhanced_sommerfeld_coefficient_mJ_per_K2_per_mol_of_atoms": 1.52, "density_g_per_cm3": 11.44, "volume_Å3_per_atom": 18.67, "magnetic_order": "none", "formation_energy_with_spin_orbit_eV_per_atom": -0.932, "band_gap_with_spin_orbit_eV": 0.0, "states_at_fermi_level_with_spin_orbit_per_eV_per_atom": 0.66, "dimensions_of_bonding": 3, "is_polar": false, "nearest_neighbours_Å": {"Pd–Pt": 2.71, "Pt–Pt": 2.71, "Ca–Pt": 3.17}, "neighbours": {"Ca": "9 Pt (6 at 3.17 and 3 at 3.18 Å), 3 Pd at 3.17 Å and 4 Ca (1 at 3.30 and 3 at 3.32 Å)", "Pd": "6 Pt at 2.71 Å and 6 Ca at 3.17 Å [icosahedron]", "Pt": "4 Pt at 2.71 Å, 2 Pd at 2.71 Å and 6 Ca (4 at 3.17 and 2 at 3.18 Å) [icosahedron]"}, "lowest_mixture_of_other_formulas": [{"formula": "CaPt2", "space_group": "Fd-3m", "share_of_atoms": 0.5, "formation_energy_eV_per_atom": -1.024, "structure_is_from": "the Materials Project"}, {"formula": "CaPdPt", "space_group": "Imma", "share_of_atoms": 0.5, "formation_energy_eV_per_atom": -0.879, "structure_is_from": "OQMD"}], "energy_above_that_mixture_meV_per_atom": -2}, "notes_on_the_results": {"notes": ["The relaxed crystal is itself among the listed phases, one built by analogy with a form of Ba₂PdPt₃.", "No lower state came from starting with parallel or opposed spins."]}, "run_times": {"relaxation_and_ground_state": ["The learned potential PET-MAD, first guess at the structure, which DFT may not use (6 atoms): 10 s on 4 vCPUs (Intel Xeon).", "Our DFT code, r²SCAN single point, 14 runs: from 6 s (6 atoms, 108 k-points, spin-polarised) to 22 s (6 atoms, 7×7×7 k-mesh, spin-polarised, light settings) on 4 vCPUs (AMD EPYC), summing to 2.7 min.", "Our DFT code, r²SCAN single point, 4 runs (12 atoms, spin-polarised, light settings): from 15 s (200 k-points) to 24 s (216 k-points) on 16 vCPUs (AMD EPYC), summing to 76 s.", "Our DFT code, r²SCAN relaxation (6 atoms, 7×7×7 k-mesh, 5 steps): 12 s on 4 vCPUs (AMD EPYC).", "Our DFT code, r²SCAN relaxation (6 atoms, 9×9×9 k-mesh, 4 steps): 8 s on 16 vCPUs (AMD EPYC).", "Our DFT code, r²SCAN single point with band energies (6 atoms, 432 k-points, bands at 189 k-points): 19 s on 4 vCPUs (AMD EPYC).", "Our DFT code, r²SCAN single point with density of states (6 atoms, 196 k-points, 1,568-point k-mesh for the density of states): 16 s on 4 vCPUs (AMD EPYC).", "Our DFT code, r²SCAN+SOC single point with density of states (6 atoms, 196 k-points, 1,568-point k-mesh for the density of states): 21 s on 16 vCPUs (AMD EPYC).", "Together these used 42 vCPU-minutes."]}}